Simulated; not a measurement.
{"formula": "Tb2GeB2O8", "space_group": "Pbcn", "property": "orbital make-up of the electronic states", "method": {"name": "r²SCAN, with Löwdin's projections of the states", "program": "our DFT code", "known_error": "In our tests on 61 crystals, our DFT code and VASP agreed within 0.05 eV on a centre and 1 point on a share nine times in ten, but another choice of orbitals often changes a share by 10 to 60% of itself, and typically moves a centre by 0.1 eV, or by 0.3 for an early metal's d and 0.7 for a metal's p."}, "notes": ["Our DFT code projects the states on free atoms' orbitals, made orthogonal by Löwdin's method, and our own script averages over energy, so counts and shares are approximate.", "A shell's centre is the mean energy of the middle 80% of its filled states, over all its element's atoms, and its marks are the means around their 10% and 90% points. Its count includes its share of the bonds, so a formally empty shell has one too.", "What a shell has below the lowest energy that is counted, as in the 2s bands of N, O and F, is left out, so its count can be short.", "Energies are from the valence-band top, and states are counted down to −12 eV, or −17 for Ge 4s. A shell may have gaps between its marks, so its centre is a mean and needn't be a level. Weight in a distant band can pull a mark far out, and the centre too.", "The shares of the highest filled and the lowest empty state are means over any states that are degenerate with them. Those within 0.3 eV can differ, since a flatter band nearby can outweigh that state.", "The d shell of Tb is wide enough to take in part of the neighbours' states, so its weight in the filled states can be too high.", "The remaining notes are on the crystal's structure and ground state.", "Tb is calculated as trivalent, with its 4f electrons held in the core, so their moment and levels are left out. Its PAW file is pslibrary's, regenerated with an added f projector that was set by agreement with VASP.", "Tb's filled 4f level can really lie above the anions' bands, and narrow the gap greatly.", "The gap in r²SCAN is usually too narrow, unless a real 4f level lies inside it."], "caution": "Some of these results are doubtful; see the notes after them.", "structure": {"cell": {"a": 13.43, "b": 4.39, "c": 9.239}, "sites": [["Tb", "8d", 0.1401, 0.0413, 0.0256], ["Ge", "4c", 0, 0.5734, 0.25], ["B", "8d", 0.2002, 0.4698, 0.2971], ["O", "8d", 0.0043, 0.2034, 0.9033], ["O", "8d", 0.107, 0.3386, 0.2324], ["O", "8d", 0.1921, 0.4622, 0.4522], ["O", "8d", 0.2143, 0.2141, 0.7418]], "relaxed_in": "r²SCAN", "starting_structure": "a measured one from the Crystallography Open Database"}, "values": {"filled_shells": {"Tb 5d": {"electrons_per_atom": 1.1, "centre_eV": -2.62, "lower_mark_eV": -5.4, "upper_mark_eV": -0.8}, "Ge 4s": {"electrons_per_atom": 0.5, "centre_eV": -7.07, "lower_mark_eV": -8.2, "upper_mark_eV": -4.4}, "Ge 4p": {"electrons_per_atom": 1.0, "centre_eV": -4.01, "lower_mark_eV": -6.3, "upper_mark_eV": -2.0}, "B 2p": {"electrons_per_atom": 1.0, "centre_eV": -5.1, "lower_mark_eV": -7.4, "upper_mark_eV": -2.7}, "O 2p": {"electrons_per_atom": 4.9, "centre_eV": -2.48, "lower_mark_eV": -6.1, "upper_mark_eV": -0.5}}, "shares_within_0.3_eV_of_the_valence_band_top_percent": {"O 2p": 96, "Tb 5d": 2, "the rest": 2}, "shares_within_0.3_eV_of_the_conduction_band_bottom_percent": {"Ge 4s": 26, "Tb 5d": 16, "O 2p": 14, "Ge 4p": 2, "B 2p": 1, "the rest": 41}, "shares_of_the_highest_filled_state_percent": {"O 2p": 98, "Tb 5d": 1, "the rest": 1}, "shares_of_the_lowest_empty_state_percent": {"Ge 4s": 27, "O 2p": 12, "Tb 5d": 9, "B 2p": 1, "Ge 4p": 1, "the rest": 50}}, "ground_state": {"method": "r²SCAN", "program": "our DFT code", "energy_above_hull_meV_per_atom": 0, "magnetic_order_without_4f_moments": "none"}, "notes_on_the_results": {"notes": ["The rest of the states lies in shells that aren't named, such as most elements' outer s, or in no orbital, as between the atoms. At the conduction-band bottom it is so large that the named shells are a poor description. Most metals' empty p shells aren't projected on, so their neighbours' counts and shares take in part of that weight."]}, "run_times": {"this_property": ["Our DFT code, r²SCAN single point with density of states (52 atoms, 54 k-points, 390-point k-mesh for the density of states): 1.8 min on 16 vCPUs (AMD EPYC)."]}}